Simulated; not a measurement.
{"formula": "HfReSi", "space_group": "P-62m", "property": "vacancy", "of": {"defect": "Si vacancy", "site": ["Si", "2d", "1/3", "2/3", 0.5], "charge": 0}, "method": {"name": "r²SCAN supercell, relaxed in a fixed cell", "program": "dft", "known_error": "In 25 pure metals the vacancy's energy was 0.3 eV from the measured one on average and up to 1.1 eV off; no alloy or metallic compound was checked, and of magnetic compounds only two oxides, whose O vacancies were 0.3 and 0.9 eV too high."}, "notes": ["It is in a supercell of 54 atoms that repeats every 9.7 Å.", "In the compound the chemical potential of Si is at most its element's, and wherever it is lower, the vacancy costs less by as much.", "An element's sites are numbered in the order in which the structure lists them.", "The values leave out spin–orbit coupling."], "values": {"formation_energy_with_its_atom_put_in_its_element_eV": 4.32, "the_same_with_no_atom_moved_eV": 4.4, "element_as": "Si (space group Fd-3m)", "change_of_net_moment_muB": 0.0}, "structure": {"cell": {"a": 6.936, "c": 3.382}, "sites": [["Hf", "3f", 0.4027, 0, 0], ["Re", "3g", 0.7445, 0, 0.5], ["Si", "1a", 0, 0, 0], ["Si", "2d", "1/3", "2/3", 0.5]], "relaxed_in": "r²SCAN", "starting_structure": "a calculated one from the Materials Project"}, "ground_state": {"method": "r²SCAN", "program": "dft", "energy_above_hull_meV_per_atom": 0, "magnetic_order": "none"}, "notes_on_the_results": {"notes": ["Of the sites that DFT relaxed, the cheapest is Si2.", "Relaxing moves the nearest atoms: 3 Re by under 0.01 Å; 6 Hf by 0.01 Å inwards.", "A learned potential (PET-OMat) gave DFT its first guesses, and found no other low minimum by pushing the atoms around this vacancy. Also relaxed: Si1, 0.83 eV higher (its largest move is Hf's 0.19 Å). That comparison is only on the relaxation's coarser k-points."]}, "run_times": {"this_property": ["The learned potential PET-OMat, relaxations of a supercell with a vacancy (53 atoms, 2 defect positions): 30 s on 16 vCPUs (AMD EPYC).", "r²SCAN relaxation in a fixed cell, 3 runs (3×3×3 k-mesh): from 35 s (54 atoms, 4 steps) to 42 s (53 atoms, 6 steps) on 16 vCPUs (AMD EPYC), summing to 1.9 min.", "r²SCAN single point, 8 runs: from 21 s (53 atoms, 3×3×3 k-mesh) to 1.7 min (53 atoms, 175 k-points) on 16 vCPUs (AMD EPYC), summing to 7.5 min.", "r²SCAN single point (9 atoms, 162 k-points): 11 s on 4 vCPUs (AMD EPYC).", "Together these used 2.7 vCPU-hours.", "Its runs, timed or not, include those on the perfect crystal, but not any shared ones behind its element's energy."]}}